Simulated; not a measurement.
{"formula": "MnGa2Br6Cl2", "space_group": "C2/m", "property": "effective masses", "method": {"name": "r²SCAN+U+rVV10 without spin–orbit coupling or phonons, as the bare bands' conductivity masses, averaged over each edge's carriers at 300 K", "program": "The DFT code and BoltzTraP2 26.3.1"}, "notes": ["A carrier's mass is the harmonic mean over directions.", "The distance to the next band is the least at one k-point, among the states within 0.1 eV of the edge.", "The moments are held in their order, which a real crystal may have lost at 300 K. Another order, even of nearly the same energy, can halve or double a heavy mass.", "These masses can depend strongly on the U, and with the same U two codes differed by a quarter in one of our tests. Real carriers in such a crystal may hop as small polarons, which are left out.", "The remaining notes are on the crystal's structure and ground state.", "In our tests on five chlorides and bromides, the gap in r²SCAN with a U was up to 1.5 eV too narrow.", "r²SCAN+U+rVV10 can choose the wrong magnetic order, or give one to a crystal that really has none."], "caution": "Some of these results are doubtful; see the notes after them.", "structure": {"cell": {"a": 12.182, "b": 8.9, "c": 6.09, "beta": 96.43}, "sites": [["Mn", "2a", 0, 0, 0], ["Ga", "4i", 0.1989, 0, 0.6393], ["Br", "4i", 0.3835, 0, 0.7519], ["Br", "8j", 0.1017, 0.2056, 0.7689], ["Cl", "4i", 0.1781, 0, 0.2723]], "relaxed_in": "r²SCAN+U+rVV10 (U = 1.7 eV on Mn)", "starting_structure": "a calculated one from the Open Quantum Materials Database"}, "values": {"electron_mass_mₑ": 0.54, "electron_masses_by_direction_mₑ": {"normal to the bc plane": 0.38, "along b": 0.59, "along c": 0.76}, "electron_density_of_states_mass_mₑ": 0.53, "effective_density_of_conduction_states_at_300_K_per_cm3": 9.6e+18, "distance_to_the_next_conduction_band_of_its_spin_eV": 0.43, "hole_mass_mₑ": 7.5, "hole_masses_by_direction_mₑ": {"at 17° from [10−1]": 3.4, "along b": 13, "at 20° from [101]": 37}, "hole_density_of_states_mass_mₑ": 5.5, "effective_density_of_valence_states_at_300_K_per_cm3": 3.2e+20, "distance_to_the_next_valence_band_of_its_spin_eV": 0.14}, "ground_state": {"method": "r²SCAN+U+rVV10", "program": "dft", "energy_above_hull_meV_per_atom": 0, "magnetic_order": "antiferromagnetic"}, "notes_on_the_results": {"notes": ["The magnetic cell is twice as large as the crystal's primitive cell. That folds the bands, so the next band can be the same one, brought from another wavevector."], "on_the_method": {"known_error": "We have no test on magnets or on bands as narrow as its holes', whose masses depend strongly on the functional and the U, and whose real carriers often hop as small polarons."}}, "run_times": {"this_property": ["r²SCAN+U+rVV10 single point with band energies, 6 runs (22 atoms, 72 k-points, spin-polarised): from 12 s (bands at 5 k-points) to 5.5 min (bands at 320 k-points) on 16 vCPUs, summing to 11 min.", "BoltzTraP2, band interpolation and Boltzmann transport (22 atoms, 14 bands, 427 irreducible k-points): 18 s on 4 vCPUs (AMD EPYC).", "Together these used 2.9 vCPU-hours."]}}